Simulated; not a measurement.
{"formula": "CoC2O4·2H2O", "space_group": "C2/c", "property": "surface energy and band edges", "of": {"face": "(2 0 -1)", "terminations": ["CoC2O4, with 2 H at 0.32 Å beneath it as cut", "2 H, with O at 0.36 Å beneath it as cut"]}, "method": {"name": "r²SCAN+U+rVV10 (U = 2.3 eV on Co) on a slab, with HSE06 for the band edges that are marked so", "program": "dft", "known_error": "Magnets with a gap are untested, and on ten faces of other crystals ionisation energies were on average 0.8 eV too low in r²SCAN and 0.4 eV off in HSE06, and up to 1.7 and 1.1 too low. No slab in those tests had a U."}, "notes": ["The slab was started in the crystal's magnetic order, and no other was tried at the face.", "Layers, chains or molecules can stay where the learned potential left them, with forces under the limit, so the outer atoms' moves are unsure.", "The moments are sizes, for each element's outermost atoms, however deep those lie. Each is within a sphere whose radius is about 0.4 of its atom's shortest bond, so a change in that bond at the face changes the value by that alone.", "The cut breaks 2.4 Co–O (2.09 Å) bonds per nm², besides 4.7 H···O (1.78 to 1.80 Å) hydrogen bonds, for the two new faces together.", "The slab's two sides differ, so its energy and stress are their means, and any pair of numbers is in the order of the terminations.", "The slab is bare and stoichiometric. A learned potential (PET-OMat) chose its cut and starting positions, from which r²SCAN+U+rVV10 relaxed it, with its middle held. A reconstruction may have been missed.", "The remaining notes are on the crystal's structure and ground state.", "In our tests on oxides, the gap in r²SCAN with a U missed measured ones by 0.5 eV on average, and was about as often too wide as too narrow.", "r²SCAN+U+rVV10 can choose the wrong magnetic order, or give one to a crystal that really has none."], "caution": "Some of these results are doubtful; see the notes after them.", "structure": {"cell": {"a": 11.061, "b": 5.441, "c": 9.382, "beta": 124.47}, "sites": [["Co", "4e", 0, 0.0605, 0.25], ["H", "8f", 0.1681, 0.1531, 0.1434], ["H", "8f", 0.2307, 0.3784, 0.6522], ["C", "8f", 0.0511, 0.4382, 0.8505], ["O", "8f", 0.0885, 0.3565, 0.4247], ["O", "8f", 0.0888, 0.2327, 0.9235], ["O", "8f", 0.1837, 0.0559, 0.2403]], "relaxed_in": "r²SCAN+U+rVV10 (U = 2.3 eV on Co)", "starting_structure": "a measured one from the Crystallography Open Database", "slab": {"atoms": 156, "thickness_A": 16.6, "surface_cell": {"a": 8.2, "b": 10.88, "gamma": 109.4}}}, "values": {"mean_surface_energy_J_per_m2": 0.37, "ionisation_energy_eV": [6.1, 5.52], "electron_affinity_eV": [3.06, 2.48], "ionisation_energy_hse06_eV": [6.58, 6.04], "electron_affinity_hse06_eV": [2.52, 1.97], "mean_tensile_surface_stress_averaged_over_directions_N_per_m": 0.6, "outer_atoms_move_out_from_slab_middle_A": [{"O": {"least": 0.07, "greatest": 0.21}, "Co": -0.09, "C": 0.13}, {"H": {"least": -0.72, "greatest": 0.04}}], "moment_within_spheres_of_topmost_atoms_μB": [{"Co": 2.6}, {"Co": 2.63}], "their_moment_within_spheres_in_the_crystal_μB": [{"Co": 2.64}, {"Co": 2.64}]}, "ground_state": {"method": "r²SCAN+U+rVV10", "program": "dft", "energy_above_hull_meV_per_atom": 41, "magnetic_order": "antiferromagnetic"}, "notes_on_the_results": {"notes": ["Relaxing moves H atoms by up to 1.9 Å, so the values are of a face that has rearranged, and may no longer end as it was cut.", "In HSE06 the crystal and the slab may have their open shells in different states, so its band edges are less sure.", "In the slab's middle, the orbitals that have a U started from the crystal's own filling. Near its faces they went on from a thinner slab's, which had started from that too. The free atoms were slightly shaken. Some or all of the outer Co ions ended in another filling than the crystal's. The outer ions' other fillings weren't searched, and one may lie lower.", "Another cut of this face gives 0.37 J/m², as the mean of its two sides.", "Another cut of this face gives 0.44 J/m².", "The remaining notes are on the crystal's structure and ground state.", "Its volume ends 6% smaller than in the measured structure from which it began. The calculation leaves out thermal and zero-point expansion."]}, "run_times": {"this_property": ["The learned potential PET-OMat, first guess at the structure, which DFT may not use (52 atoms): 16 s on 4 vCPUs (AMD EPYC).", "The learned potential PET-OMat, screening and relaxations of candidate slabs, 6 runs: from 6 s (at most 96 atoms) to 15 min (at most 200 atoms, 8 faces) on 16 vCPUs, summing to 27 min.", "r²SCAN+U+rVV10 relaxation in a fixed cell, 15 runs (spin-polarised): from 69 s (52 atoms, 24 k-points, 5 steps) to 39 min (104 atoms, 6 k-points, cell with vacuum, 7 steps) on 16 vCPUs, summing to 3.0 h.", "r²SCAN+U+rVV10 single point, 22 runs (spin-polarised): from 28 s (52 atoms, 24 k-points) to 24 min (156 atoms, 6 k-points, cell with vacuum) on 16 vCPUs, summing to 77 min.", "r²SCAN+U+rVV10 single point with band energies, 8 runs (spin-polarised): from 50 s (52 atoms, 20 k-points, bands at 1 k-point) to 17 min (260 atoms, 4 k-points, bands at 14 k-points, cell with vacuum) on 16 vCPUs (Intel Xeon), summing to 53 min.", "HSE06 single point with band energies (52 atoms, 12 k-points, bands at 1 k-point, spin-polarised): 1.9 min on 16 vCPUs (AMD EPYC).", "HSE06 single point, 5 runs (4 k-points, spin-polarised, cell with vacuum): from 7.8 min to 23 min (both of those: 104 atoms) on 16 vCPUs (Intel Xeon), summing to 71 min.", "Together these used 109 vCPU-hours.", "These runs were for 6 cuts of its faces together."]}}